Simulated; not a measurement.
{"formula": "Sr2Sb2O2Se3", "space_group": "C2/m", "property": "point defect", "of": {"defect": "Li on Sr's site"}, "method": {"name": "DD-RSH-CAM supercell at one k-point, with the atoms held where r²SCAN left them after a search in PBEsol, and corrected for its size", "program": "VASP 6.6.1, with our DFT code for the band gap and the permittivities, and pydefect 0.10.1 for the correction", "known_error": "Four deep acceptors' levels were 0.4 to 1.2 eV deeper than measured."}, "notes": ["Only the nearest neighbours are listed, so longer bonds may be left out.", "The remaining notes are on the crystal's structure and ground state.", "A measured crystal that otherwise matches it is reported with a distortion to a lower symmetry, which the calculated one lacks."], "caution": "Some of these results are doubtful; see the notes after them.", "values": {"host_band_gap_eV": 1.23, "stable_charges": [0, -1], "transition_levels": [{"charges": "0/-1", "above_valence_band_eV": 0.0, "below_conduction_band_eV": 1.23, "kind": "shallow acceptor"}]}, "structure": {"cell": {"a": 13.393, "b": 4.036, "c": 9.559, "beta": 123.41}, "sites": [["Sr", "4i", 0.1022, 0, 0.3938], ["Sb", "4i", 0.3082, 0, 0.8553], ["O", "4i", 0.3137, 0, 0.6547], ["Se", "2a", 0, 0, 0], ["Se", "4i", 0.3686, 0, 0.2966]], "relaxed_in": "r²SCAN", "starting_structure": "a measured one from the Crystallography Open Database"}, "ground_state": {"method": "r²SCAN", "program": "our DFT code", "energy_above_hull_meV_per_atom": 0, "magnetic_order": "none"}, "notes_on_the_results": {"notes": ["By its imaginary polar vibration the perfect crystal would distort at 0 K, and these numbers are for the undistorted form.", "Charges from +1 to −1 were calculated, in a supercell of 54 atoms whose images lie 10.1 Å apart. There, at one mean-value k-point, away from Γ, VASP relaxed nine defect structures with PBEsol, and then, with r²SCAN, the best at each charge that the defect held. A relaxation stops, often at its first step in the second functional, once it is predicted to gain under 4 meV more in the first or 8 meV in the second, and that gain is counted. One that runs out of steps may have up to 50 meV left. The size correction (after Kumagai and Oba) uses a static permittivity taken as 9 to over 200 by axis. In our DFT code's perturbation theory with r²SCAN a polar vibration is imaginary, at 20i cm⁻¹, so the crystal has no static permittivity of its own, and that vibration is taken as real and very soft.", "VASP then ran DD-RSH-CAM on two of the defect's structures and on the perfect cell, with the atoms held. Those are the states that were stable in r²SCAN or might become so, and the hybrid hasn't tested any other charge. The valence-band top is the perfect cell's highest level, moved by r²SCAN's step from its k-point to the true top, and the gap of 1.2 eV is DD-RSH-CAM's by our DFT code. These values leave out spin–orbit coupling, which narrows the ground state's gap by 0.06 eV. DD-RSH-CAM's share of exact exchange falls from 100% at short range to 10% at long range, which is the inverse of the crystal's electronic permittivity, and is half way between at 0.4 Å.", "As the Fermi level rises through the gap, the defect's charge goes from 0 to −1. (0/−1) is shallow: no deeper state of its hole was found, and a hydrogen-like model with a calculated band mass of 0.37 free-electron masses binds it by under 0.01 eV. No positive state was found to be stable in the gap.", "Counting from the valence-band top, the study from r²SCAN's energies, in HSE06's gap of 1.2 eV, has (0/−1) shallow, under 0.01 eV from the valence-band top by a hydrogen-like model.", "At a charge of −1, it has 3 O at 2.01 to 2.04 Å and 1 Se at 3.26 Å, where Sr had 3 O at 2.48 to 2.54 Å and 5 Se at 3.22 to 3.42 Å (of which 4 Se are now 3.88 to 4.24 Å away), and lies 0.9 Å off the site.", "In DD-RSH-CAM some of the charge is in a band at a charge of 0, so that state is left out.", "These further numbers aren't settled. A state at a charge of 0 isn't counted, since some of the charge is in a band. If it is counted, then by DD-RSH-CAM's own states, at 0 and −1, (0/−1) lies 0.03 eV inside the valence band. The energy of so spread a hole depends on the cell. At its one k-point, the perfect crystal's highest filled level lies 0.34 eV below the valence-band top, and the hole gains up to 0.17 eV by exchange with itself.", "A shallow level's depth isn't the hybrid's own, since the model takes its mass and permittivity from the study in r²SCAN. In our tests on nine oxides of Zn, Cd or main-group metals, DD-RSH-CAM's gap was always wider than the measured one, by 0.7 eV on average. So this gap may be too wide, and levels may lie nearer one edge or both than is given.", "The remaining notes are on the crystal's structure and ground state.", "The crystal's relaxation began in space group P2_1/c with 18 atoms in the primitive cell, and ended within 0.03 Å of the higher symmetry of space group C2/m.", "Without spin–orbit coupling, a narrow gap in r²SCAN of a compound of Sb, Te, Hg or Tl can be too wide as well as too narrow."]}, "run_times": {"this_property": ["Our DFT code, r²SCAN DFPT permittivity and Born charges with their ground state (9 atoms, 108 k-points, 375-point k-mesh for the density and further k-points of its own for the field's response): 4.2 min on 16 vCPUs (AMD EPYC).", "Our DFT code, RPA@r²SCAN dielectric matrix at one q-point with its ground state (9 atoms, 3 k-points, 900 empty bands, 150 eV screening cutoff): 20 s on 16 vCPUs (Intel Xeon).", "Our DFT code, DD-RSH-CAM single point (9 atoms, 81 k-points): 1.9 min on 16 vCPUs (Intel Xeon).", "Our DFT code, DD-RSH-CAM's screened stand-in single point with band energies (9 atoms, 81 k-points, bands at 6 k-points): 3.9 min on 16 vCPUs (Intel Xeon).", "Our DFT code, r²SCAN single point (9 atoms, 48 k-points): 10 s on 4 vCPUs (Intel Xeon).", "Our DFT code, HSE06 single point with band energies (9 atoms, 81 k-points, bands at 6 k-points): 98 s on 16 vCPUs (AMD EPYC).", "Our DFT code, r²SCAN single point with band energies (9 atoms, 108 k-points, bands at 4 k-points): 15 s on 4 vCPUs (Intel Xeon).", "Our DFT code, r²SCAN DFPT Γ-point phonons, permittivity and Born charges with their ground state (9 atoms, 108 k-points, 375-point k-mesh for the density and further k-points of its own for the field's response): 1.9 min on 16 vCPUs (AMD EPYC).", "Our DFT code, r²SCAN DFPT Γ-point phonons with their ground state (9 atoms, 432 k-points): 68 s on 16 vCPUs (AMD EPYC).", "pydefect, finite-size charge corrections, 9 runs: 3 to 5 s each on 4 vCPUs, summing to 30 s.", "Its runs, timed or not, include those on the perfect crystal, and the semilocal search for the defect's structures."]}}